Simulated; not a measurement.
{"film": "amorphous In–Zn oxide (In:Zn = 1:1)", "defect": "one added H", "method": "Plane-wave PAW DFT in VASP 6.6.1, with the potentials In_d, Ga_d_GW, Zn, O and H, at 450 eV, in a periodic amorphous cell of about 72 metal atoms, made self-consistent at the one k-point (¼, ¼, ¼). Each run begins with a rough one in PBEsol, which in a charged cell gives a BRMIX warning, as it starts from neutral atoms. Every run is a single point at a structure that r²SCAN relaxed in our DFT code, in a cell that a learned potential had quenched. A defect's structure is a minimum from a search about one site. It needn't be the lowest there, nor its charge the stable one. The cell has one defect for about 100 O, and a uniform background cancels any charge. Its O are matched to the perfect film's by the least movement, which also names any vacant site, and a distance from the defect is from the nearest of that site and its H. r²SCAN and LAK are meta-GGAs, and HSE06 is a screened hybrid. A quadrupole coupling, as NMR sees it, is C_Q = eQV_zz/h, where V_zz is the largest principal value in size of the electric field gradient at the nucleus, with the atoms at rest and no spin. η is that tensor's asymmetry, from 0 to 1, and near 1 the sign of C_Q means little. Q is 2.85783 for ²H, −25.58 for ¹⁷O, 772 for ¹¹⁵In, 107 for ⁷¹Ga and 122 for ⁶⁷Zn, in mb (Pyykkö, Mol. Phys. 116, 1328, 2018), the last good to 8%. The cores are frozen, so their polarisation is left out. The atoms described are any H, any hydroxyl's O, the nearest metal to any H on metal and, where electrons are trapped, the nearby metal or pair of metals whose spheres gain most s electrons in r²SCAN. Beside an H, those must also match the metals that hold the electrons in our DFT code. If that leaves no O or no metal, the most changed one is added, which is that within 4 Å whose 1s level the defect moves most, up or down. In, Ga and Zn count as bonded to O within 2.65, 2.35 and 2.5 Å, and to H within 2.45, 2.2 and 2.25, and H to O within 1.3.", "film's_making": "The film is modelled by 7 cubic, periodic and stoichiometric cells of 162 atoms, with no surface and no hydrogen of their own. A learned potential cooled each from a melt, at 10 K/ps from 1,900 to 700 K, at no pressure. 5 more of this film's cells were dropped for beginning to crystallise. r²SCAN relaxed the cells to zero pressure, though a cube keeps a shear stress of about 1 GPa, and aged them: it put a vacancy (neutral, and +2) or a proton at each O, or a hydride beside each metal atom, relaxed, undid that and relaxed again, and kept any form that was over 0.04 eV lower with no O–O or metal–metal bond. A wider search can still find lower ones. A sputtered or ALD film isn't made so, and its structure may differ.", "known_errors": "Against PySCF's r²SCAN with all electrons in 11 small molecules, the gradients at In, Ga and Zn were on average 10 to 12% too small with the usual potentials, and 2 to 4% with semicore ones, which free the next s and p shells. With either they were about 4% too small at O, and 3% too large at H. In four cells of amorphous InGaZnO₄, semicore potentials raised In's by 10%, Ga's by 9% and Zn's by 4%. No value here is corrected for that. In five defects' cells with the usual potentials, a cutoff of 600 eV or four k-points moved an element's in r²SCAN by under 1% on average. No larger cell was tried, and no second code has repeated a film.", "lab_check": "Against seven measured couplings of Zn, Ga and O in crystalline oxides and hydroxides, r²SCAN's median miss was 20%, which misses our bar of 15%, LAK's 20% and HSE06's 18%. r²SCAN's were 20 to 26% too small at three Ga, 43% at the one Zn, and up to 17% too large at three O. With semicore potentials, which we tried afterwards, its median miss was 18%. We found none at In or H, or in a film.", "series": "Quadrupole couplings: added H atoms in amorphous In–Zn oxide (In:Zn = 1:1)", "cell": {"name": "cell 2, site 108", "atoms_with_no_defect": "In36 Zn36 O90", "side_Å": 12.77, "film's_density_g/cm³": 6.32}, "charge": "−1", "hydrogen_is": "H on metal", "atoms_within_4_Å_of_the_defect_or_described_below,_by_their_numbers_in_this_cell,_xyz_in_Å": "H 162: 0.00 0.00 0.00; In 29: 1.86 -0.07 0.59; In 16: 0.06 0.75 -1.82; O 79: -1.65 -0.08 1.75; O 108: 2.00 -0.03 -1.50; O 152: -0.88 2.45 -0.54; Zn 51: -1.77 1.75 1.19; O 72: 1.47 1.49 1.90; O 107: -0.03 -2.86 0.05; In 21: -1.62 -2.10 1.09; O 99: -2.04 0.65 -2.21; O 98: -0.39 -1.33 -2.84; O 94: 2.28 -1.80 1.71; O 160: -3.12 -1.59 -0.35; In 7: -2.56 -1.45 -2.37; Zn 70: 1.97 3.13 1.06; In 10: -0.03 -3.27 -2.08; Zn 66: 1.25 -3.48 1.43; O 154: 3.85 0.90 0.37; O 116: 0.96 2.18 -3.20", "about_this_form": ["This form came from a search for H on metal, which usually isn't the lowest at this charge: in r²SCAN a hydroxyl beside a metal–metal bond is often lower."], "nuclei": [{"nucleus": "²H of atom 162", "is": "an H on metal", "neighbours_(and_how_many_O_each_metal_has)": "In at 1.95 Å (4 O), In at 1.96 Å (5 O); nearest O at 2.40 and 2.50 Å", "C_Q_MHz": {"r²SCAN": -0.03, "LAK": -0.031, "HSE06": -0.03}, "η": {"r²SCAN": 0.95, "LAK": 0.94, "HSE06": 0.99}}, {"nucleus": "¹⁷O of atom 108", "is": "the most changed O within 4 Å", "neighbours_(and_how_many_O_each_metal_has)": "In at 2.09 Å (4 O), In at 2.12 Å (5 O), In at 2.19 Å (6 O), Zn at 2.30 Å (5 O)", "from_the_defect_Å": 2.5, "in_the_perfect_film": "In at 2.02 Å (4 O), In at 2.04 Å (5 O), In at 2.27 Å (6 O)", "moved_from_there_Å": 0.39, "in_the_perfect_film_in_r²SCAN": {"C_Q_MHz": 6.07, "η": 0.02}, "C_Q_MHz": {"r²SCAN": 3.31, "LAK": 3.11, "HSE06": 3.5}, "η": {"r²SCAN": 0.26, "LAK": 0.22, "HSE06": 0.25}}, {"nucleus": "¹¹⁵In of atom 29", "is": "the nearest metal to an H on metal", "neighbours": "O at 2.07, 2.09, 2.10 and 2.23 Å; H at 1.95 Å; nearest metal In at 3.11 Å", "from_the_defect_Å": 1.95, "in_the_perfect_film": "O at 2.02, 2.05, 2.07 and 2.16 Å; nearest metal Zn at 3.07 Å", "moved_from_there_Å": 0.24, "in_the_perfect_film_in_r²SCAN": {"C_Q_MHz": 283, "η": 0.46}, "C_Q_MHz": {"r²SCAN": -154, "LAK": -151, "HSE06": -162}, "η": {"r²SCAN": 0.69, "LAK": 0.69, "HSE06": 0.71}}], "other_atoms_within_4_Å": {"columns": "the atom (and its neighbours), its distance from the defect in Å, C_Q in MHz in the perfect film in r²SCAN, the same here in r²SCAN, LAK and HSE06, and η here in r²SCAN", "rows": ["In 16 (5 O and 1 H, was 5 O) 1.96 -276 236 235 247 0.77", "O 79 (In2Zn) 2.40 6.35 6.44 6.11 6.68 0.47", "O 152 (In3Zn) 2.66 -2.89 -2.04 -1.87 -2.21 0.85", "Zn 51 (4 O) 2.76 -24.4 -20.1 -20.5 -21.2 0.23", "O 72 (In2Zn) 2.83 4.46 4.70 4.39 4.89 0.51", "O 107 (In2Zn2, was In2Zn) 2.86 3.82 3.54 3.31 3.75 0.75", "In 21 (5 O) 2.87 81 -140 -138 -150 0.42", "O 99 (In4) 3.08 -1.40 1.14 1.15 1.15 0.61", "O 98 (In3Zn) 3.16 -2.60 -2.31 -2.17 -2.42 0.96", "O 94 (In2Zn2) 3.37 -3.27 -2.79 -2.67 -2.93 0.81", "O 160 (In2Zn2) 3.52 -1.81 -1.62 -1.51 -1.80 0.88", "In 7 (6 O) 3.78 -250 249 248 261 0.98", "Zn 70 (4 O) 3.84 -21.6 -23.1 -23.3 -24.3 0.79", "In 10 (6 O) 3.88 -159 -178 -176 -190 0.77", "Zn 66 (4 O) 3.97 22.7 21.1 21.5 -21.8 0.98", "O 154 (In2Zn2) 3.98 1.77 1.93 1.84 2.05 0.53", "O 116 (In2Zn2) 3.99 2.73 2.58 2.46 2.71 0.37"]}, "run_times": ["r²SCAN ground state, with core levels and field gradients, in VASP, 2 runs (162 to 163 atoms): 1,083 to 1,143 s each on 16 vCPUs (AMD EPYC).", "LAK ground state, with core levels and field gradients, in VASP (163 atoms): 564 s on 16 vCPUs (Intel Xeon).", "HSE06 ground state, with core levels and field gradients, in VASP (163 atoms): 2,565 s on 16 vCPUs (AMD EPYC)."]}